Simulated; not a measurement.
{"material": "amorphous Sc₂O₃", "defect": "interstitial F", "method": "These results are calculated by density functional theory, in the hybrid HSE06 unless a key names another functional. The film is modelled by 6 periodic cells, with no surface, which were chosen from 11 for a low energy and a wide gap. First the learned potential PET-MAD-S 1.6 quenched them from the melt at about 300 K/ps, with springs to keep hot anions from pairing. r²SCAN then aged each by keeping whichever of over 100 local disturbances lowered it, and r²SCAN+rVV10 relaxed it to zero stress. Plain r²SCAN then relaxed its atoms once more. Each site is a random hollow of a cell. The film only relaxes about the defect, and isn't melted or annealed with it, so an impurity that was there during growth may be bonded otherwise. The search can move the defect by a bond or more, and to another place at each charge. Our plane-wave PAW DFT code relaxed each charge at fixed volume and spin, first in r²SCAN (500 eV) from distorted starts and from the neighbouring charges' structures, and then in HSE06 (450 eV) from the best of those, at Γ. Spin–orbit coupling and zero-point motion are left out. Charged cells have Kumagai and Oba's correction, and vertical levels that of Gake et al., both in our own code, with the film's dielectric constants from perturbation theory in r²SCAN, at Γ in one to three of its cells.", "known_error": "In our tests, mostly on vacancies, H and main-group guests in oxides and nitrides, a site's thermodynamic level in HSE06 moved by 0.05 eV in VASP at the same structures (root mean square), by 0.2 in a cell four times as large, and by 0.2 with 60% more starts, which moved a mean of six sites by 0.1. Most hardly moved, and a few by 1 eV or more. Those starts moved HSE06's vertical levels by 0.4 eV, and formation energies in both HSE06 and r²SCAN by 0.2, apart from two sites in Si₃N₄. Where we compared them, HSE06's gaps of such cells lay from about 1.5 eV under measured ones (SiO₂ and AlN) to about 1 over (Nb₂O₅), so whether a level near an edge is in a real film's gap isn't settled.", "check_against_measurements": "In HSE06, eleven vertical levels in amorphous oxides were 0.9 eV from measured absorption, photoemission and detrapping energies (root mean square), which misses our bar of 0.6, though an absorption also has the attraction that these leave out. The error in a change was 1.2 eV, against 2.1 for predicting none. HSE06's thermodynamic levels in two silicate glasses failed against redox potentials in melts: under 80% of pairs were in order, and changes were worse than predicting none. A melt compensates each charge and these cells don't, and the errors follow the defect's charge, by about 1 eV for each unit.", "definitions": "A level is the Fermi level at which two relaxed charges are equal in energy, whatever barrier lies between them. A vertical level keeps the atoms of its first charge, and has no attraction between electron and hole. Each method's edges are its own highest filled and lowest empty levels of the same cell with nothing added. They can be tail states, and they and the film's own traps can lie on the miscoordinated atoms that a fast quench leaves. U is the level at which a charge gains an electron less that at which it loses one. It is given only at sites where every carrier is on or beside the defect, so its mean needn't be the difference of the mean levels. A carrier counts as spread if under about half of it lies in a sphere of 15 atoms' volume. So small a cell can't hold a shallow, hydrogen-like state. A state with no unpaired electron is spin-restricted. Each method has its own state of each charge, which is the lowest that it found, except that one with a spread carrier has to be 0.7 eV lower to count, and one with a carrier trapped elsewhere 0.5 eV. Charges that weren't tried can be lower, as the film itself can trap further carriers. A bond is any contact within 0.45 Å of the covalent radii's sum that no third atom bridges at over 80°. Formation energies have the Fermi level at the method's own valence edge, and exchange atoms with F₂ molecules. They leave out what the glass itself gained, where undoing the defect shows a gain. An atom's spin or share is that in its Voronoi cell.", "charges_tried": ["0", "−1"], "site": "5 of 6", "place_angstrom": [8.04, 4.35, 2.97], "the_host_cells_atoms_by_number_of_bonds_in_r2scan": {"O": {"3": 8, "4": 53, "5": 2}, "Sc": {"5": 11, "6": 26, "7": 5}}, "structure_before_relaxing_made_from_the_r2scan_host": {"lattice_angstrom": [[10.518, -0.123, 0.108], [-0.118, 10.982, 0.083], [0.105, 0.084, 10.846]], "positions_angstrom": {"O1": [6.5, -0.03, 3.46], "O2": [6.84, 2.67, 5.05], "O3": [3.23, 4.29, 2.77], "O4": [3.95, -0.95, 3.33], "O5": [5.04, 7.86, 0.3], "O6": [5.99, 0.11, 6.39], "O7": [1.18, 1.28, 5.27], "O8": [9.23, 2.09, 10.16], "O9": [8.89, 8.97, 6.63], "O10": [5.4, 5.91, -1.46], "O11": [10.9, 10.58, 10.19], "O12": [6.25, -0.32, 0.74], "O13": [9.0, -0.37, 1.39], "O14": [6.27, 8.39, 5.98], "O15": [8.16, 3.49, 7.5], "O16": [5.26, 9.25, 8.31], "O17": [3.16, 1.71, 8.37], "O18": [5.86, 2.42, 2.44], "O19": [6.55, 3.13, 10.33], "O20": [8.63, 0.66, 7.03], "O21": [10.67, 5.75, 2.15], "O22": [0.53, 10.8, 7.45], "O23": [5.48, 3.18, 7.77], "O24": [0.5, 2.74, 8.07], "O25": [7.52, 6.22, 3.82], "O26": [0.6, 2.98, 2.21], "O27": [2.74, 4.35, 7.74], "O28": [1.46, 2.12, 10.8], "O29": [7.48, 7.95, 8.78], "O30": [11.72, 0.1, 1.99], "O31": [9.42, 0.78, 4.06], "O32": [5.35, 4.83, 4.64], "O33": [3.49, 9.95, 0.95], "O34": [5.79, 8.33, 3.07], "O35": [3.35, 1.62, 3.09], "O36": [3.02, 10.1, 9.26], "O37": [5.55, 5.5, 1.45], "O38": [8.7, 8.67, 3.5], "O39": [9.23, 3.96, 4.58], "O40": [8.34, 5.58, 9.3], "O41": [8.46, 2.61, 1.83], "O42": [0.13, 5.57, 7.64], "O43": [3.38, 10.1, 5.92], "O44": [1.27, 3.91, 5.24], "O45": [11.55, 6.57, 4.77], "O46": [8.19, 5.34, 1.13], "O47": [3.52, 7.18, 3.81], "O48": [-0.1, 8.02, 9.47], "O49": [8.73, 6.26, 6.18], "O50": [6.28, 5.56, 6.9], "O51": [2.6, 6.85, 1.38], "O52": [7.87, 8.06, 0.92], "O53": [2.52, 6.78, 9.68], "O54": [5.7, 11.73, 9.17], "O55": [8.25, 10.55, 9.48], "O56": [1.39, 8.05, 7.1], "O57": [3.48, 4.03, 10.62], "O58": [3.83, 2.79, 5.69], "O59": [3.76, 6.68, 6.73], "O60": [0.93, 9.63, 4.45], "O61": [-0.04, 8.36, 1.3], "O62": [3.76, 12.43, 0.53], "O63": [0.44, 4.79, 10.35], "Sc64": [4.93, 9.73, 10.27], "Sc65": [2.27, 8.16, 5.33], "Sc66": [4.77, 0.51, 2.03], "Sc67": [1.0, 6.9, 11.03], "Sc68": [4.08, 6.03, 10.86], "Sc69": [-0.15, 9.83, 2.69], "Sc70": [2.46, 0.13, 4.19], "Sc71": [1.27, 9.39, 8.56], "Sc72": [10.0, 0.84, 8.66], "Sc73": [1.88, 3.52, 9.44], "Sc74": [7.03, 6.83, 10.56], "Sc75": [2.06, 2.59, 6.62], "Sc76": [2.07, 5.88, 3.12], "Sc77": [4.53, 3.13, 3.89], "Sc78": [4.14, 10.96, 7.67], "Sc79": [3.9, 8.4, 2.1], "Sc80": [8.91, 6.89, 2.31], "Sc81": [9.2, 7.08, 8.05], "Sc82": [5.51, 6.31, 3.33], "Sc83": [9.27, 9.21, -0.13], "Sc84": [2.1, 6.3, 7.84], "Sc85": [7.44, 4.71, 5.33], "Sc86": [7.19, 9.55, 2.24], "Sc87": [7.39, 1.07, 10.39], "Sc88": [6.74, 4.52, 8.58], "Sc89": [9.63, 4.0, 8.81], "Sc90": [10.09, -0.31, 5.8], "Sc91": [7.99, 7.82, 5.19], "Sc92": [4.67, 2.43, 9.55], "Sc93": [5.48, 7.33, 7.62], "Sc94": [4.44, 4.57, 6.56], "Sc95": [2.24, 11.23, 10.89], "Sc96": [7.3, 9.84, 7.71], "Sc97": [10.63, 2.53, 4.25], "Sc98": [6.94, 1.9, 6.86], "Sc99": [2.62, 2.8, 1.51], "Sc100": [7.62, 1.66, 3.51], "Sc101": [6.74, 3.82, 1.28], "Sc102": [9.84, 4.16, 1.33], "Sc103": [5.27, 9.84, 4.9], "Sc104": [-0.06, 5.33, 5.59], "Sc105": [-0.33, 1.41, 0.99], "F106": [8.04, 4.35, 2.97]}}, "gap_in_hse06_ev": 5.32, "gap_in_r2scan_ev": 4.04, "levels": [{"charges": "0/−1", "above_valence_edge_in_hse06_ev": 0.92, "below_conduction_edge_in_hse06_ev": 4.4, "above_valence_edge_in_r2scan_ev": 0.24, "notes_on_hse06": ["Here the spin changes on the atoms beside the F, and hardly on the F itself."]}], "vertical_levels": [{"from_charge": "0", "to_charge": "−1", "above_valence_edge_in_hse06_ev": 2.92, "below_conduction_edge_in_hse06_ev": 2.4}], "states_in_hse06": [{"charge": "0", "unpaired_electrons": 1, "carriers": "on or beside the defect", "lowest_of_the_charges_tried_at_fermi_levels": "below 0.92 eV", "formation_energy_in_hse06_ev": -1.05, "formation_energy_in_r2scan_ev": -1.42, "bonds_of_the_added_F": "Sc at 2.10, Sc at 2.17, Sc at 2.34, Sc at 2.70 Å", "atoms_with_most_spin": [{"atom": "O41", "spin": 0.51, "from_the_added_atom_angstrom": 2.4, "bonds": "Sc at 2.21, Sc at 2.29, Sc at 2.33, Sc at 2.35, Sc at 2.52 Å"}, {"atom": "O8", "spin": 0.44, "from_the_added_atom_angstrom": 4.3, "bonds": "Sc at 2.20, Sc at 2.21, Sc at 2.22, Sc at 2.43, Sc at 2.73 Å"}], "unpaired_electrons_tried_in_either_method": [1], "starts": {"HSE06": 1, "r²SCAN": 13}, "largest_force_ev_per_angstrom": 0.045, "relaxed_positions_of_atoms_that_moved_over_0.15_angstrom": {"O8": [9.32, 2.18, 10.27], "O13": [9.1, -0.49, 1.42], "O15": [8.15, 3.21, 7.89], "O26": [0.43, 2.92, 2.2], "O31": [9.34, 0.92, 4.1], "O39": [9.32, 3.89, 5.01], "O41": [8.36, 2.28, 1.3], "Sc69": [-0.09, 9.69, 2.64], "Sc100": [7.52, 1.72, 3.61], "Sc102": [9.76, 4.09, 1.21], "F106": [7.82, 3.8, 3.08]}}, {"charge": "−1", "unpaired_electrons": 0, "lowest_of_the_charges_tried_at_fermi_levels": "above 0.92 eV", "formation_energy_in_hse06_ev": -0.13, "formation_energy_in_r2scan_ev": -1.18, "correction_included_in_hse06_ev": 0.01, "bonds_of_the_added_F": "Sc at 2.02, Sc at 2.11, Sc at 2.29 Å", "unpaired_electrons_tried_in_either_method": [0], "starts": {"HSE06": 1, "r²SCAN": 9}, "largest_force_ev_per_angstrom": 0.039, "relaxed_positions_of_atoms_that_moved_over_0.15_angstrom": {"O18": [5.76, 2.33, 2.37], "O25": [7.54, 6.38, 3.86], "O39": [9.29, 3.93, 4.73], "O41": [8.46, 2.49, 1.68], "F106": [7.29, 4.06, 3.23]}}]}